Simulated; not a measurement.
{"formula": "CuZn2TeO6", "space_group": "P2_1/c", "property": "electric field gradients and quadrupole couplings", "method": {"name": "r²SCAN+U (U = 3 eV on Cu)", "program": "dft", "known_error": "In our tests on 74 crystals, none a known magnet or with a U, 83 quadrupole couplings lay typically 10% from the measured ones, but small ones can be far off, and in four salts with nearly degenerate d orbitals Fe's Mössbauer splittings were mostly 1.6 to 3 times too large."}, "notes": ["The gradients are for atoms at rest. Vzz is the tensor's principal value of largest size. A coupling is the size of eQVzz/h, for the isotope's tabulated quadrupole moment Q (Stone, IAEA, INDC(NDS)-0833, 2021). A site's number counts its element's sites in the structure's order.", "Spin–orbit coupling is left out, which can move the gradients at and beside Te. In our tests it moved some heavy elements' by next to nothing, and Bi's in Bi₂Se₃ by over half.", "The gradients are those of the magnetic state, whose order, uneven filling of the orbitals or slight distortion can give a site a gradient or an asymmetry that the structure's symmetry forbids. Where it makes a site's atoms differ, the largest is given. An NQR line leaves out the hyperfine field of that order, which would split it.", "The remaining notes are on the crystal's structure and ground state.", "In our tests on ten oxides and oxychlorides of divalent Cu, the gap in r²SCAN with a U missed measured ones by 0.4 eV on average, and was from 1.0 too narrow to 0.4 too wide.", "r²SCAN+U can choose the wrong magnetic order, or give one to a crystal that really has none."], "caution": "Some of these results are doubtful; see the notes after them.", "values": {"sites": {"Cu": {"Vzz_1e21_V_per_m2": -12.3, "asymmetry": 0.09, "Vzz_axis": "at 85° to its shortest bond (to O)", "isotope": "63Cu", "quadrupole_coupling_size_MHz": 65.4, "highest_NQR_line_MHz": 32.7}, "Zn": {"Vzz_1e21_V_per_m2": -3.74, "asymmetry": 0.58, "isotope": "67Zn", "quadrupole_coupling_size_MHz": 11.0, "highest_NQR_line_MHz": 3.13}, "Te": {"Vzz_1e21_V_per_m2": -5.61, "asymmetry": 0.93}, "O1": {"Vzz_1e21_V_per_m2": 10.5, "asymmetry": 0.82, "isotope": "17O", "quadrupole_coupling_size_MHz": 6.52, "highest_NQR_line_MHz": 1.78}, "O2": {"Vzz_1e21_V_per_m2": 11.3, "asymmetry": 0.8, "isotope": "17O", "quadrupole_coupling_size_MHz": 6.98, "highest_NQR_line_MHz": 1.91}, "O3": {"Vzz_1e21_V_per_m2": 9.45, "asymmetry": 0.52, "isotope": "17O", "quadrupole_coupling_size_MHz": 5.85, "highest_NQR_line_MHz": 1.67}}}, "structure": {"cell": {"a": 4.982, "b": 5.08, "c": 9.786, "beta": 120.32}, "sites": [["Cu", "2a", 0, 0, 0], ["Zn", "4e", 0.2501, 0.0346, 0.7345], ["Te", "2d", 0.5, 0, 0.5], ["O", "4e", 0.1561, 0.1134, 0.301], ["O", "4e", 0.235, 0.6906, 0.0532], ["O", "4e", 0.4198, 0.2054, 0.1044]], "relaxed_in": "r²SCAN+U (U = 3 eV on Cu)", "starting_structure": "a calculated one from the Alexandria database"}, "ground_state": {"method": "r²SCAN+U", "program": "dft", "energy_above_hull_meV_per_atom": 33, "magnetic_order": "antiferromagnetic"}, "notes_on_the_results": {"notes": ["Among the atoms of Cu, Vzz lies along 2 different directions.", "By Löwdin's projections, Cu's d orbitals hold 9.26 electrons, and dxy + dx²−y² − (dxz + dyz)/2 − dz² is −0.64, with z along the axis of Vzz. These counts move charge from anions to cations, so they compare only between sites with like neighbours, and to about 0.03 electron. A positive imbalance makes Vzz more positive, but uneven p orbitals, which aren't counted, often outweigh it.", "Where the asymmetry is near 1, Vzz's sign and axis say little.", "The remaining notes are on the crystal's structure and ground state.", "The electrons with a U may settle in several states, and this is the lowest that a search found in this cell."]}, "run_times": {"this_property": ["r²SCAN+U single point with electric field gradients (40 atoms, 96 k-points, spin-polarised): 3.0 min on 16 vCPUs (AMD EPYC).", "r²SCAN+U single point (40 atoms, 96 k-points, spin-polarised): 3.0 min on 16 vCPUs (AMD EPYC).", "Together these used 96 vCPU-minutes."]}}